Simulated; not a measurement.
{"formula": "FePt", "space_group": "P4/mmm", "property": "sound speeds, the Debye temperature, and rough estimates of the thermal conductivity", "method": {"name": "Christoffel's equation for sound, starting from the crystal as relaxed in PBEsol", "program": "dft", "run_in": "PBEsol", "by_quantity": ["Debye temperature, longitudinal speed of sound, transverse speed of sound: PBEsol, from the elastic constants"], "in_general": "The elastic constants, from strained cells in the ground state's own method, give the speeds and the Debye temperature. Cahill's model gives the conductivity of a glass, and Slack's formula a rough one for the crystal, with no scattering calculated and the anharmonicity guessed from Poisson's ratio. In our test on 51 measured crystals, with r²SCAN's elastic constants, Slack's was typically off by a factor of 2.6, either way. The ground state's own program gives the stresses. Our own scripts fit the elastic constants to them, and apply the published formulas."}, "values": {"longitudinal_sound_speed_of_a_polycrystal_in_km/s": 4.95, "shear_sound_speed_of_a_polycrystal_in_km/s": 2.71, "Debye_mean_of_the_sound_speeds_in_km/s": 3.0, "highest_sound_speed_in_any_direction_in_km/s": 5.23, "lowest_sound_speed_in_any_direction_in_km/s": 2.18, "acoustic_impedance_of_a_polycrystal_in_MRayl": 77.2, "Debye_temperature_from_the_elastic_constants_in_K": 376, "least_lattice_thermal_conductivity_at_300_K_by_Cahill's_model_in_W/(m_K)": 0.92, "lattice_thermal_conductivity_at_300_K_by_Slack's_formula_in_W/(m_K)": null}, "structure": {"cell": {"a": 2.713, "c": 3.626}, "sites": [["Fe", "1a", 0, 0, 0], ["Pt", "1d", 0.5, 0.5, 0.5]], "relaxed_in": "PBEsol", "starting_structure": "a measured one from the Crystallography Open Database"}, "notes_on_the_results": {"notes": ["Sound, from the elastic constants by the DFT code's PBEsol: in a polycrystal 4.95 km/s lengthwise and 2.71 in shear, from a bulk modulus of 229 GPa, a shear modulus of 114 GPa and a density of 15.61 g/cm³. Its acoustic impedance is 77.2 MRayl.", "The three waves' speeds in km/s are 5.15, 3.02 and 2.18 along a; 4.67, 3.02 and 3.02 along c. Over all directions they range from 2.18 to 5.23.", "Debye temperature: 376 K, from a mean speed of 3.00 km/s, which is over the single crystal's directions and weights the slowest waves most.", "Cahill's model gives 0.92 W/(m K) at 300 K for the conductivity that its lattice would have as a glass, which is roughly the least that it could have.", "In PBEsol it is a metal, whose electrons carry and scatter heat, so Slack's estimate is left out."]}, "run_times": {"this_calculation": ["PBEsol relaxation in a fixed cell for the elastic constants, 5 runs (4 atoms, 7,290 k-points, spin-polarised, 1 step): 6 to 30 s each on 16 vCPUs, summing to 92 s."]}}